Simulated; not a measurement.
{"formula": "AgGaO2", "space_group": "R-3m", "property": "Raman spectrum", "method": {"name": "harmonic modes at Γ, from force constants, Born charges and Raman tensors by perturbation theory in r²SCAN, with Placzek's formula for a powder's areas at 532 nm and 300 K, off resonance", "program": "The DFT code, with our own scripts for the modes, their symmetries and their areas", "known_error": "In our tests on 40 insulators, half of 110 measured Raman lines were met within 1.4%, and nine in ten within 7%; the line of largest area was the one that is measured strongest in 8 of 10 crystals (whose spectra we took from memory), and no efficiency was set against a measured one."}, "notes": ["Strongest means of largest area. Widths aren't calculated, and a narrow line may stand taller.", "The remaining notes are on the crystal's structure and ground state.", "r²SCAN puts Cu's and Ag's filled d levels too high, so such a compound's gap is typically 0.8 to 1.5 eV too narrow, and can close."], "caution": "Some of these results are doubtful; see the notes after them.", "values": {"lines_allowed_by_symmetry": 2, "strongest_line_cm-1": 670, "strongest_line_percent_of_area": 96, "strongest_line_efficiency_1e-9_per_cm_per_sr": 200, "total_efficiency_1e-9_per_cm_per_sr": 210, "lines": [{"frequency_cm-1": 361, "symmetry": "Eg", "area_percent_of_strongest": 4, "kinetic_energy_and_motion": "O 100%; stretches Ga–O"}, {"frequency_cm-1": 670, "symmetry": "A1g", "area_percent_of_strongest": 100, "kinetic_energy_and_motion": "O 100%; stretches Ag–O and Ga–O"}], "optical_modes_by_where_symmetry_allows_them": {"Raman": "A1g + Eg", "infrared": "2A2u + 2Eu"}, "mean_electronic_permittivity": 5.57}, "structure": {"cell": {"a": 2.984, "c": 18.626}, "sites": [["Ag", "3a", 0, 0, 0], ["Ga", "3b", 0, 0, 0.5], ["O", "6c", 0, 0, 0.1128]], "relaxed_in": "r²SCAN", "starting_structure": "a calculated one from the Open Quantum Materials Database"}, "ground_state": {"method": "r²SCAN", "program": "dft", "energy_above_hull_meV_per_atom": 0, "magnetic_order": "none"}, "notes_on_the_results": {"notes": ["With a least direct gap of only 2.32 eV in r²SCAN, the Raman strengths are rough, and in our test a gap of 1.2 eV gave ZnO the wrong strongest line. They grow fast as a gap narrows, so any error in the gap shows in them, and a laser of 2.33 eV that is near the real gap, or above it, gives other strengths, by resonance.", "A separate calculation of its harmonic spectrum, by frozen waves, found no imaginary mode at its own wavevectors."]}, "run_times": {"this_property": ["r²SCAN DFPT Γ-point phonons, permittivity and Born charges with their ground state (4 atoms, 432 k-points, 576-point k-mesh for the field's response in a reduced basis): 3.5 min on 4 vCPUs (Intel Xeon).", "r²SCAN DFPT Raman tensors and χ⁽²⁾ with their ground state (4 atoms, 8×8×8 k-mesh, 14×14×14 k-mesh for the field's response in a reduced basis): 6.0 min on 16 vCPUs (AMD EPYC).", "Together these used 1.8 vCPU-hours."]}}